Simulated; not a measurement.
{"formula": "BiI2Cl", "space_group": "C2/m", "property": "spin–orbit splittings at the band edges", "method": {"name": "r²SCAN with spin–orbit coupling", "program": "dft", "known_error": "In our tests on 11 semiconductors with no atom heavier than tellurium, r²SCAN's split-off energies were typically 5% under the measured ones (in Carrier and Wei, arXiv:cond-mat/0403409), while its gaps are usually too narrow, and its spin splittings have had only one test against measurement (Sakano et al., arXiv:1205.3005)."}, "notes": ["The bands, and so the gap, were made self-consistent with spin–orbit coupling, with no atom moved.", "The crystal has an inversion, which with time reversal keeps every level twofold, so no band's spins are split.", "Coordinates of k are in the reciprocal axes of the conventional cell.", "The remaining notes are on the crystal's structure and ground state.", "Without spin–orbit coupling, the gap in r²SCAN+rVV10 of a compound of Pb, Bi or Po can be far wider than the real one, as it is in PbTe and Bi₂Te₃.", "With spin–orbit coupling a gap in r²SCAN+rVV10 is usually too narrow, so it needn't be nearer the real one than the gap without."], "values": {"r²SCAN_gap_without_the_coupling_eV": 2.46, "r²SCAN_gap_with_the_coupling_eV": 1.53, "valence_top_at": "near k = (0.2, 0.02, 0.13)", "conduction_bottom_at": "zone-boundary point k = (0, 0, 0.5)", "valence_spin_splitting_meV": 0, "valence_spin_splitting_coefficient_α_eV_Å": 0, "conduction_spin_splitting_meV": 0, "conduction_spin_splitting_coefficient_α_eV_Å": 0}, "structure": {"cell": {"a": 7.493, "b": 12.503, "c": 7.265, "beta": 109}, "sites": [["Bi", "4g", 0, 0.1635, 0], ["I", "8j", 0.2528, 0.1648, 0.7389], ["Cl", "4i", 0.2066, 0, 0.2276]], "relaxed_in": "r²SCAN+rVV10", "starting_structure": "a calculated one from the Open Quantum Materials Database"}, "ground_state": {"method": "r²SCAN+rVV10", "program": "dft", "energy_above_hull_meV_per_atom": 26, "magnetic_order": "none"}, "notes_on_the_results": {"notes": ["Without the coupling, neither edge is a threefold level that lies clear of the other bands, so no split-off energy is given."]}, "run_times": {"this_property": ["r²SCAN single point, 2 runs (8 atoms): 9 s (30 k-points) and 17 s (5×5×5 k-mesh) on 4 vCPUs (Intel Xeon).", "r²SCAN single point with band energies, 3 runs (8 atoms, 30 k-points): from 15 s (bands at 34 k-points) to 25 s (bands at 78 k-points) on 4 vCPUs (Intel Xeon), summing to 58 s.", "r²SCAN+SOC single point with band energies (8 atoms, 30 k-points, with a search for the band edges over many further k-points): 7 s on 16 vCPUs (AMD EPYC).", "Together these used 7.5 vCPU-minutes."]}}